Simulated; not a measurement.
{"formula": "MnFeGe", "space_group": "Pmmn", "property": "surface energy and work function", "of": {"face": "(0 0 1)", "termination": "Mn, with Ge at 0.63 Å beneath it as cut"}, "method": {"name": "r²SCAN on a slab", "program": "dft", "known_error": "In our r²SCAN tests on four faces of Fe and Ni, work functions were 0.25 to 1.0 eV too low, and Fe's mean surface energy matched measurement; other magnets' are untested."}, "notes": ["The slab was started in the crystal's magnetic order, and no other was tried at the face.", "The surface stress is rough: in our test on one face of a metal, it went from 0.8 to 1.9 N/m with the mesh and the thickness.", "The moments are sizes, for each element's outermost atoms, however deep those lie. Each is within a sphere whose radius is about 0.4 of its atom's shortest bond, so a change in that bond at the face changes the value by that alone.", "The cut breaks 32.2 Mn–Mn (3.18 Å) and 16.1 Mn–Ge (2.54 Å) bonds per nm², for the two new faces together.", "The slab is bare and stoichiometric. A learned potential (PET-OMat) chose its cut and starting positions, from which r²SCAN relaxed it. A reconstruction may have been missed, and no other thickness was tried.", "The remaining notes are on the crystal's structure and ground state.", "r²SCAN can give a metal moments that are too large, or that the real one lacks, and can choose the wrong order.", "r²SCAN's large moments on Mn made several metals' volumes over 5% too large in our tests."], "caution": "The crystal's structure or ground state is in some doubt; see the notes after the results.", "structure": {"origin_choice": 2, "cell": {"a": 3.089, "b": 4.027, "c": 6.647}, "sites": [["Mn", "2a", 0.25, 0.25, 0.1437], ["Fe", "2b", 0.25, 0.75, 0.5272], ["Ge", "2a", 0.25, 0.25, 0.7616]], "relaxed_in": "r²SCAN", "starting_structure": "a calculated one from the Alexandria database", "slab": {"atoms": 12, "thickness_A": 13.3, "surface_cell": {"a": 3.09, "b": 4.03, "gamma": 90.0}}}, "values": {"surface_energy_J_per_m2": 1.04, "work_function_eV": 3.86, "tensile_surface_stress_averaged_over_directions_N_per_m": 0.9, "outer_atoms_move_out_from_slab_middle_A": {"Mn": -0.14}, "moment_within_spheres_of_topmost_atoms_μB": {"Mn": 3.73, "Fe": 2.58}, "their_moment_within_spheres_in_the_crystal_μB": {"Mn": 3.59, "Fe": 2.61}}, "ground_state": {"method": "r²SCAN", "program": "dft", "energy_above_hull_meV_per_atom": 0, "magnetic_order": "antiferromagnetic"}, "notes_on_the_results": {"notes": ["The remaining notes are on the crystal's structure and ground state.", "Against the structure on which the magnetic orders were first compared, the lowest one's relaxation strains the crystal by up to 3.7% and shifts atoms by up to 0.06 Å."]}, "run_times": {"this_property": ["The learned potential PET-OMat, first guess at the structure, which DFT may not use (12 atoms): 7 s on 4 vCPUs (AMD EPYC).", "The learned potential PET-OMat, screening and relaxations of candidate slabs, 3 runs (at most 96 atoms): from 54 s (1 face) to 1.9 min (12 faces) on 16 vCPUs, summing to 4.0 min.", "r²SCAN relaxation in a fixed cell, 4 runs (spin-polarised, cell with vacuum, 5 steps): from 35 s (12 atoms, 108 k-points) to 94 s (48 atoms, 27 k-points) on 16 vCPUs, summing to 3.8 min.", "r²SCAN single point, 7 runs (spin-polarised): from 15 s (12 atoms, 1,260 k-points) to 1.7 min (48 atoms, 70 k-points, cell with vacuum) on 16 vCPUs, summing to 7.2 min.", "Together these used 4.0 vCPU-hours.", "These runs were for 4 cuts of its faces together."]}}